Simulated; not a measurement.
{"formula": "Sr2VN3", "space_group": "Cmce", "property": "Seebeck coefficient against doping and temperature", "of": {"carriers": "holes"}, "method": {"name": "Boltzmann equation at a constant relaxation time, on HSE06's bands with spin–orbit coupling, as our own script fitted them to its levels and r²SCAN's", "program": "The DFT code and BoltzTraP2 26.3.1", "known_error": "In our only tests with gaps over 1 eV in r²SCAN, on three oxides and TiCoSb, whose gaps reach 2.2 eV, it fell short of all 14 measured coefficients, typically by a third. Our checks add no k-points between the lines that a note describes, so a value can occasionally be off by several times what they show, above all where many bands cross near an edge, as in a supercell."}, "notes": ["Each mass is that of one parabolic band with as many holes and the same conductivity or Seebeck coefficient.", "The values without an axis are for grains of all orientations side by side.", "While one sign of carrier conducts, the coefficient depends on how the relaxation time changes with energy, and not on its length. The second set of values has scattering in proportion to the density of states, which in doped crystals missed measurements by more, nearly always falling short, and sometimes had the wrong sign.", "The highest power factor is sought among the dopings of 10¹⁷ to 10²¹ per cm³ that give the coefficient the carriers' own sign, and leave the Fermi level within 0.5 eV of the gap.", "Doping only moves the Fermi level in the static crystal's bands, which is crude at 10²¹ per cm³. Phonon drag and polarons are left out, and whether the crystal can be so doped or so heated isn't calculated.", "The remaining notes are on the crystal's structure and ground state.", "The gap in r²SCAN is typically 20 to 30% too narrow, by our tests."], "values": {"net_doping_per_cm3": [1e+18, 1e+19, 1e+20, 1e+21], "seebeck_coefficient_microvolt_per_K": {"300 K": [594, 396, 205, 48], "600 K": [670, 472, 276, 94], "900 K": [717, 519, 321, 135]}, "seebeck_coefficient_with_scattering_by_density_of_states_microvolt_per_K": {"300 K": [548, 351, 165, 19], "600 K": [627, 428, 233, 48], "900 K": [669, 471, 273, 81]}, "seebeck_coefficient_by_axis_microvolt_per_K": {"a": {"300 K": [594, 396, 205, 48], "600 K": [668, 470, 273, 89], "900 K": [712, 513, 316, 127]}, "b": {"300 K": [604, 406, 217, 80], "600 K": [710, 512, 317, 147], "900 K": [769, 571, 374, 188]}, "c": {"300 K": [590, 392, 201, 33], "600 K": [660, 462, 265, 79], "900 K": [706, 508, 310, 125]}}, "conductivity_over_relaxation_time_1e18_per_ohm_m_s": {"300 K": [0.033, 0.33, 3.2, 26], "600 K": [0.028, 0.28, 2.7, 21], "900 K": [0.022, 0.22, 2.1, 17]}, "conductivity_over_relaxation_time_by_axis_1e18_per_ohm_m_s": {"a": {"300 K": [0.067, 0.66, 6.5, 51], "600 K": [0.055, 0.55, 5.4, 42], "900 K": [0.043, 0.43, 4.2, 33]}, "b": {"300 K": [0.0077, 0.077, 0.76, 8.1], "600 K": [0.0078, 0.078, 0.78, 8.0], "900 K": [0.0076, 0.076, 0.76, 7.5]}, "c": {"300 K": [0.026, 0.26, 2.5, 18], "600 K": [0.02, 0.2, 2.0, 14], "900 K": [0.015, 0.15, 1.5, 11]}}, "fermi_level_below_the_valence_band_top_eV": {"300 K": [-0.12, -0.06, 0.01, 0.15], "600 K": [-0.29, -0.17, -0.04, 0.13], "900 K": [-0.49, -0.31, -0.12, 0.09]}, "conductivity_mass_in_electron_masses": {"300 K": [0.85, 0.85, 0.87, 1.1], "600 K": [1.0, 1.0, 1.0, 1.3], "900 K": [1.3, 1.3, 1.3, 1.6]}, "seebeck_mass_in_electron_masses": {"300 K": [2.2, 2.2, 2.2, 1.6], "600 K": [2.0, 2.0, 1.9, 1.7], "900 K": [1.9, 1.9, 1.9, 1.8]}, "highest_power_factor_over_relaxation_time_1e10_W_per_m_K2_s": {"300 K": 15, "600 K": 27, "900 K": 34}, "doping_at_that_power_factor_per_cm3": {"300 K": 2e+20, "600 K": 3e+20, "900 K": 5e+20}, "seebeck_coefficient_at_that_power_factor_microvolt_per_K": {"300 K": 155, "600 K": 175, "900 K": 182}, "gap_of_these_bands_eV": 2.49}, "structure": {"cell": {"a": 5.702, "b": 11.004, "c": 12.299}, "sites": [["Sr", "8f", 0, 0.0532, 0.1456], ["Sr", "8f", 0, 0.1391, 0.5775], ["V", "8f", 0, 0.2475, 0.3363], ["N", "8e", 0.25, 0.2872, 0.25], ["N", "8f", 0, 0.0893, 0.3664], ["N", "8f", 0, 0.1605, 0.9536]], "relaxed_in": "r²SCAN", "starting_structure": "a guess, made by putting other elements into another crystal's structure, and relaxing or resizing it with learned potentials"}, "ground_state": {"method": "r²SCAN", "program": "dft", "energy_above_hull_meV_per_atom": 0, "magnetic_order": "none"}, "notes_on_the_results": {"notes": ["The bands are r²SCAN's, corrected by a fit to HSE06's own levels at 36 k-points. Near the edges the fit misses a point that is left out of it by about 8 meV, on average.", "The bands have a gap of 2.49 eV, against a gap of 1.83 eV in r²SCAN with spin–orbit coupling.", "The sums count the calculated bands' states within 1.2 eV of the band edges, with BoltzTraP2's limit on the Fermi function's argument (fd._FD_XMAX) set to 60. For the second set, our script finds the mean squared velocity at each energy in bins of 0.005 meV, on up to eight randomly shifted k-meshes.", "BoltzTraP2 interpolated the bands from 301 k-points that symmetry leaves distinct, and misses further points near the edges by about 2 meV. The crystal's lattice planes lie up to 12.3 Å apart, so each k-point near a band edge was put on a line of 12 across the zone, at right angles to those planes. As a check, the sums were repeated with lines of half as many, and with a Fourier series that is smoother from one line to the next, each time with other random shifts. That changes the given tables of Seebeck coefficients and conductivities by 3% or less, with a coefficient's size taken as at least 86 μV/K and at most 500."]}, "run_times": {"this_property": ["r²SCAN+SOC single point with band energies, 5 runs (24 atoms, 24 k-points): from 30 s (bands at 6 k-points) to 1.7 min (bands at 71 k-points) on 16 vCPUs (Intel Xeon), summing to 5.1 min.", "Gaussian-process model of a hybrid's correction to the bands, 3 runs: 1 to 2 s each on 4 vCPUs (AMD EPYC), summing to 5 s.", "HSE06+SOC single point with band energies, 4 runs (24 atoms, 12 k-points, light settings): from 81 s (bands at 6 k-points) to 2.4 min (bands at 9 k-points) on 32 vCPUs (Intel Xeon), summing to 7.1 min.", "r²SCAN+SOC single point with band energies, 2 runs (24 atoms, 24 k-points, bands at 75 k-points): 3.0 to 3.3 min each on 16 vCPUs (Intel Xeon).", "BoltzTraP2, band interpolation and Boltzmann transport, 3 runs (24 atoms, 15 bands): from 15 s to 21 s (both of those: 301 irreducible k-points) on 4 vCPUs (AMD EPYC), summing to 52 s.", "Together these used 6.9 vCPU-hours."]}}